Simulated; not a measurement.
{"step": "C2H4* → CH2CH* + H*", "covered_by": "CH*, 4 in the cell, or 4.0 a nm²", "face": "Rh(111)", "about": "Part of a network of reactions for the thermal atomic layer deposition of Rh on itself. The slab was cut from the crystal at rev-vdW-DF2's lattice (a = 3.811 Å), and is 6.6 Å thick, with its lowest 50% of atoms held. In rev-vdW-DF2's tests of this slab with Cl, CO and an adatom, a finer k-mesh than the energies' moved an energy of adsorption by up to 0.01 eV (0.6%), a wider cell (where the site was the same) by 0.04 eV (2.1%), and more held layers by 0.06 eV (3.0%), where the percentages are of those energies' mean size. The clean slab has no moment in rev-vdW-DF2, but r²SCAN+rVV10 has a magnetic state that is 3 meV an atom lower, which isn't used.", "method": "Plane-wave PAW DFT in our DFT code. rev-vdW-DF2 made the structures and vibrations, from starts that learned potentials proposed, and r²SCAN+rVV10, optB88-vdW and RPBE are single points on those structures. optB88-vdW is close kin to rev-vdW-DF2, so their agreement shows little. RPBE has no dispersion, so it binds large fragments too weakly, to the slab and to each other. A star marks what is adsorbed. Energies are electronic, with no zero-point energy unless they say so. PET-MAD ran with D3 dispersion. The slab is Rh64, with its lowest 32 atoms held, in a cell of 1.01 nm² by 22.5 Å, with a dipole correction. Its k-mesh is 2×2 shifted for structures and 3×3 shifted for energies, which are extrapolated from a Gaussian smearing of 0.2 eV. Each energy had a search for lower electronic states. rev-vdW-DF2's also tested for a magnet, and the other methods have spin only where it found one. In a bond or a structure the slab's atoms are marked (s) and the layer's (l), and z is from the slab's highest atom under the layer alone. Atoms count as bonded within 1.22 times the sum of their covalent radii plus 0.1 Å, and hollows of different stacking aren't told apart. Wavenumbers are with the slab held still, so by the reduced mass the stretch of a bond to one of its atoms is too low, by up to about half where that atom is much the lighter. The layer is held still too, so the stretch of a heavy atom's bond to one of its light atoms can be several times too low. The layer's copies are spectators, and whatever the equation names is added to them. Every structure has that same count, which stay whole on the slab but are arranged anew, and its energy is taken against the layer alone, as its own search arranged it, which needn't be the lowest way. What is added can squeeze the spectators into the rest of a small cell, which can cost more than on a wide face at this coverage. Only a metal atom that is added, bare or in a complex, may bond to spectators, and not if one of its ligands is their like. Any other bond to one counts as another species, and so as another step. Whether such a layer would form, or last at a process's temperature, isn't tested here. Each reactant and product is at its lowest found, in a cell of its own with the whole layer.", "the_layer_alone_in_rev-vdW-DF2": {"copies_by_their_bonds": {"C to 3 Rh": 4}}, "search": "The learned potential PET-MAD began 18 scans and 40 guesses with the bonds half made, tried tops in 64 further arrangements of the spectators, and refined the lowest. DFT tried 3 of its lowest paths, and a lower one may exist. Moves between sites, of the spectators too, are taken to be faster than the step.", "known_errors": ["Against 15 barriers of small molecules on Ru, Rh, Ir and NiAl, derived from measurements (three are those of functionals that match molecular beams, one of them RPBE), the mean absolute error was 0.41 eV (46% of the mean size) in rev-vdW-DF2, 0.50 (55%) in r²SCAN+rVV10, 0.35 (39%) in optB88-vdW and 0.16 (18%) in RPBE. On average rev-vdW-DF2 put the 7 from the gas 0.56 eV (77%) too low, the 5 splittings on the surface 0.29 eV (31%) too low and the 3 recombinations 0.28 eV (22%) too high. In rev-vdW-DF2, 29 differences between them of over 0.2 eV (0.87 on average) were 58% off, and 86% had the right sign. So rev-vdW-DF2 missed our pass mark (0.2 eV and 25%, with differences under 50% off and 85% right in sign). RPBE met it. Trends between faces are barely tested. No measured case had a halogen, a precursor or a large ligand, or was on Mo or a silicide.", "That check is of clean faces. Among spectators only two values were checked, water's binding among O on Ru and CO's barrier to burning among O on Rh (with 0.44 of a layer, against the measured 0.5), and the mean absolute error was 0.18 eV (20% of the mean size) in rev-vdW-DF2, 0.33 (37%) in r²SCAN+rVV10, 0.18 (21%) in optB88-vdW and 0.27 (30%) in RPBE. These are too few for a pass.", "A lower arrangement may exist. A fragment that is no step's reactant has seldom had such a start.", "Of 161 random states and tops on covered faces, a search twice as long from another seed found one lower by over 0.1 eV for 29 (18%), by 1.12 eV at most, and only a higher one for 25. It found one for 1 of the 2 that had none.", "In 14 random cases with no spin in the narrower cells, VASP's r²SCAN+rVV10 gave the saddles' heights over their two ends within 0.008 eV of this program's on average (1.0% of their mean size), and 0.04 eV at worst."], "outcome": "The top is a saddle that was converged on DFT's forces, with a negative curvature along its mode. DFT relaxations from its two sides gave the structures before and after it. Those could stop at 0.05 eV/Å, so either may be a shelf and no true minimum.", "top_above_the_reactants_eV": {"covered": {"rev-vdW-DF2": 0.34, "r²SCAN+rVV10": 0.33, "optB88-vdW": 0.44, "RPBE": 0.47, "range": "0.14 eV, 35% of their mean size (0.11 eV without RPBE)"}, "clean": {"rev-vdW-DF2": 0.45, "r²SCAN+rVV10": 0.44, "optB88-vdW": 0.56, "RPBE": 0.62}}, "top_above_the_free_molecule_eV": {"covered": {"rev-vdW-DF2": -0.73, "r²SCAN+rVV10": -0.95, "optB88-vdW": -0.6, "RPBE": 0.22, "range": "1.17 eV, 187% of their mean size (0.35 eV without RPBE)", "signs": "differ, but only by RPBE's"}, "clean": {"rev-vdW-DF2": -0.81, "r²SCAN+rVV10": -1.05, "optB88-vdW": -0.67, "RPBE": 0.1}}, "top_above_the_products_eV": {"covered": {"rev-vdW-DF2": 0.45, "r²SCAN+rVV10": 0.47, "optB88-vdW": 0.43, "RPBE": 0.41, "range": "0.06 eV, 14% of their mean size (0.04 eV without RPBE)"}, "clean": {"rev-vdW-DF2": 0.52, "r²SCAN+rVV10": 0.62, "optB88-vdW": 0.48, "RPBE": 0.49}}, "reaction_energy_eV": {"covered": {"rev-vdW-DF2": -0.11, "r²SCAN+rVV10": -0.14, "optB88-vdW": 0.01, "RPBE": 0.07, "range": "0.21 eV, of values near zero (0.15 eV without RPBE)", "signs": "differ, but only by RPBE's"}, "clean": {"rev-vdW-DF2": -0.07, "r²SCAN+rVV10": -0.17, "optB88-vdW": 0.08, "RPBE": 0.13}}, "rise_of_the_top_from_the_clean_face_eV": {"rev-vdW-DF2": 0.08, "r²SCAN+rVV10": 0.1, "optB88-vdW": 0.07, "RPBE": 0.12, "range": "0.05 eV, of values near zero (0.03 eV without RPBE)", "signs": "agree"}, "rates": {"about": "By transition-state theory, at kT/h over the highest in free energy of the top and the two sides, with no tunnelling, diffusion or count of equivalent paths. Where two fragments meet, a constant is per site, and is to be multiplied by both coverages. The adsorbate's atoms vibrate harmonically on a rigid slab, with imaginary modes and those under 50 cm⁻¹ raised to that, which understates the entropy of what is loosely bound. They leave out the layer's own vibrations and the entropy of its arrangements.", "°C": [200, 300, 400], "forward": {"rev-vdW-DF2_zero_point_change_to_the_top_eV": -0.16, "rev-vdW-DF2_prefactor_over_the_top_at_300_°C_per_s": "1.2e+12", "log10_rate_constant_per_s": {"rev-vdW-DF2": [10.1, 10.5, 10.7], "r²SCAN+rVV10": [10.2, 10.5, 10.8], "optB88-vdW": [9.0, 9.6, 10.0], "RPBE": [8.7, 9.3, 9.7], "range": [1.5, 1.2, 1.1], "range_without_RPBE": [1.2, 0.9, 0.8]}}, "backward": {"rev-vdW-DF2_zero_point_change_to_the_top_eV": 0.01, "rev-vdW-DF2_prefactor_over_the_top_at_300_°C_per_s": "1.1e+13", "log10_rate_constant_per_s": {"rev-vdW-DF2": [8.1, 9.0, 9.7], "r²SCAN+rVV10": [7.9, 8.8, 9.5], "optB88-vdW": [8.3, 9.2, 9.8], "RPBE": [8.6, 9.4, 10.0], "range": [0.7, 0.6, 0.5], "range_without_RPBE": [0.4, 0.4, 0.3]}}, "from_the_gas": {"about": "Of an ideal gas that is trapped at every collision, and then either leaves or takes this step, on 15 sites a nm². It assumes a free way to where the path begins, which may be a ready hole in the layer, so the real chance may be orders of magnitude lower.", "collisions_per_site_and_s_at_10_Pa": [15000.0, 14000.0, 13000.0], "log10_chance_per_collision_if_the_way_in_is_free": {"rev-vdW-DF2": [0.0, 0.0, 0.0], "r²SCAN+rVV10": [0.0, 0.0, 0.0], "optB88-vdW": [0.0, 0.0, 0.0], "RPBE": [-5.5, -5.2, -4.9], "range": [5.5, 5.2, 4.9], "range_without_RPBE": [0.0, 0.0, 0.0]}}}, "in_rev-vdW-DF2": {"apart": {"C2H4*": "C to 1 Rh (×2)", "CH2CH*": "C to 2 Rh; C to 1 Rh", "H*": "H to 3 Rh"}, "along_the_path": {"before": {"eV_against_the_top_on_the_structures_mesh": -0.31, "parting_C1–H2_Å": 1.14, "bonded": "C to 2 Rh; H to 1 Rh; C to 1 Rh"}, "top": {"eV_against_the_top_on_the_structures_mesh": 0.0, "parting_C1–H2_Å": 1.61, "bonded": "C to 2 Rh; H to 1 Rh; C to 1 Rh"}, "after": {"eV_against_the_top_on_the_structures_mesh": -0.46, "parting_C1–H2_Å": 2.91, "bonded": "C to 2 Rh; H to 3 Rh; C to 1 Rh"}}, "at_the_top": {"bonds_to_the_slab_Å": {"C1–Rh(s)": [2.1, 2.1], "H2–Rh(s)": [1.61], "C4–Rh(s)": [2.1]}, "own_bonds_Å": {"C1–H3": 1.1, "C1–C4": 1.47, "C4–H5": 1.1, "C4–H6": 1.1}, "bader_charge_e": -0.18, "bader_charges_e": {"C1": -0.2, "H2": 0.0, "H3": 0.05, "C4": -0.09, "H5": 0.03, "H6": 0.02}, "work_function_eV": {"the_layer_alone": 4.77, "with_it": 4.44}, "wavenumbers_cm-1": "770i 186 205 317 459 495 559 625 865 931 982 1048 1112 1373 1910 2936 2945 3004", "to_the_nearest_spectators_Å": ["H5–C(l) 2.85", "C1–C(l) 3.01", "H6–C(l) 3.51"], "structure_Å": "C1 0.00 0.00 1.67; H2 -1.12 1.15 1.67; H3 -0.56 -0.56 2.44; C4 1.28 0.64 2.00; H5 1.23 1.64 2.46; H6 1.99 -0.01 2.53; Rh(s) 0.42 -1.30 0.06; Rh(s) -0.92 1.00 0.07; Rh(s) 1.82 0.95 -0.01; C(l) 1.78 4.12 1.16; C(l) 0.44 -2.94 1.21; C(l) 4.49 -2.12 1.24"}}, "doubts": ["The barrier to getting through the layer from the gas has no estimate here, and may be what limits this step."], "run_times": ["a search for a fragment's layers with the learned potential PET-MAD (104 atoms): 814 s on 16 vCPUs (AMD EPYC).", "anneals by molecular dynamics, and relaxations with a learned potential, and not DFT (72 atoms): 100 s on one shared H100.", "relaxations with a learned potential, and not DFT (72 atoms): 1 s on one shared H100.", "rev-vdW-DF2 relaxation of a slab in our DFT code, 4 runs (72 atoms): 33 to 47 s each on 16 vCPUs (AMD EPYC).", "rev-vdW-DF2 single point on a slab in our DFT code, with a search for lower electronic states, 3 runs (72 to 78 atoms): 57 to 501 s each on 16 vCPUs (AMD EPYC, Intel Xeon).", "a search for a fragment's poses with the learned potential PET-MAD (70 atoms): 97 s on 16 vCPUs (AMD EPYC).", "a search for a step's saddles with the learned potential PET-MAD, 2 runs (70 to 78 atoms): 519 to 996 s each on 16 vCPUs (AMD EPYC).", "a search for a fragment's poses among spectators with the learned potential PET-MAD (78 atoms): 147 s on 16 vCPUs (AMD EPYC).", "rev-vdW-DF2 search for a saddle and its ends in our DFT code, with the learned potential PET-MAD choosing the steps (78 atoms): 772 s on 16 vCPUs (Intel Xeon).", "r²SCAN+rVV10 single point on a slab in our DFT code, with a search for lower electronic states, 2 runs (72 to 78 atoms): 156 to 245 s each on 16 vCPUs (AMD EPYC, Intel Xeon).", "optB88-vdW single point on a slab in our DFT code, with a search for lower electronic states, 2 runs (72 to 78 atoms): 43 to 141 s each on 16 vCPUs (AMD EPYC, Intel Xeon).", "RPBE single point on a slab in our DFT code, with a search for lower electronic states, 2 runs (72 to 78 atoms): 34 to 39 s each on 16 vCPUs (AMD EPYC).", "rev-vdW-DF2 force constants of an adsorbate by finite differences in our DFT code (78 atoms): 454 s on 16 vCPUs (AMD EPYC)."]}